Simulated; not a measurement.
{"material": "amorphous SiO₂/largely crystalline HfO₂ with an oxide layer of 50% Be and 50% P, at 3.6×10¹⁴ cations/cm²", "family": "thinner and thicker dipole layers between amorphous silica and largely crystalline hafnia", "design": {"dopant": "P", "codopant": "Be", "share": 50, "cations": 4}, "added_cations_1e14_per_cm2": {"Be": 1.81, "P": 1.81}, "method": "Learned potentials made this structure. NEP89 quenched the two films, and PET-MAD relaxed them, and then, with every mass set to 25 u, melted the middle of the stack at 5000 K, held it at 3200 K for 4.5 ps, cooled it to 1400 K in 9 ps and then to 100 K, and relaxed it. r²SCAN at 500 eV (PAW, Γ point, dipole correction) then relaxed it for up to 12 steps, towards 0.12 eV/Å. Atoms tagged 0 stayed where the potentials put them, and those tagged 2 moved as one body. The undoped stacks' and crystalline oxides' values were calculated beforehand in the DFT code, with the same PAW files. A threshold shift is the vacuum step of a blank, which is the same stack with a layer of HfO₂, less this stack's. In trials with P alone, at eight cations a cell, no chain of bonds joined the silica to the hafnia in 3 of 16 cells. The shift of such a cell is that of two separate faces with the oxide between them, and not of a bonded gate stack. The blank's layer has as many cations as this one. What HSE06 adds to the blank is taken from a blank with eight. No cell was tested for whether bonds still join the silica to the hafnia.", "check_against_measurements": "At this dose the method failed its check. With La, Al and Y, mean shifts from the blank were 0.165 V off, where predicting no shift gives 0.166, though the three came out in the measured order. From the stack with no layer, which wasn't the check's zero, they were 0.05 V off. The measured values were interpolated or scaled from other doses, and the other elements and quantities are unchecked at this one. No measured shift was compared for Be. No measured shift was compared for P.", "limits": "There is no silicon channel, gate metal or fixed charge, and the layer was put at the interface by hand. The potentials have no explicit long-range electrostatics. PET-MAD's energies favour large dipoles more than r²SCAN's do, so it probably exaggerates differences between layers. The slab's free faces can set its gap. The melt's height is fixed by an assumed volume for each oxide, which the added thickness mostly repeats.", "note": "This is one small glass. Its step scatters from glass to glass by 0.6 to 1.2 V, depending on the layer, so only the mean of many is a prediction. A state's shares are as the DFT code divides it among the atoms, and another division would give other shares.", "zero_of_the_shifts": "The blank only adds HfO₂ to HfO₂, which should shift nothing, yet its vacuum step lies 0.21 ± 0.05 V from that of the stack with no layer, for an unknown cause. So the zero of these shifts is unsure by about that much, and those from the blank were mostly more negative than the measured ones. This layer's mean shift is negative from the blank and positive from the stack with no layer, so the calculation doesn't show which way it moves a threshold.", "threshold_shift_of_all_cells_V": {"mean": -0.17, "standard_error": 0.089, "cells": 127, "mean_from_the_stack_with_no_layer": 0.041}, "r2SCAN": {"vacuum_step_hafnia_less_silica_eV": -0.926, "slab_gap_eV": 4.086, "highest_filled_state_shares": {"Si": 0.0, "O": 0.95, "Hf": 0.05, "P": 0.0, "Be": 0.0}, "lowest_empty_state_shares": {"Si": 0.0, "O": 0.46, "Hf": 0.53, "P": 0.0, "Be": 0.0}, "threshold_shift_V": -1.238, "largest_force_left_eV_per_angstrom": 0.111, "dopants": {"Be": {"effective_coordination_number": 2.95, "oxygen_bond_angstrom": 1.545, "share_of_its_oxygens_on_Si": 0.5, "share_of_its_oxygens_on_Hf": 0.33}, "P": {"effective_coordination_number": 3.98, "oxygen_bond_angstrom": 1.531, "share_of_its_oxygens_on_Si": 0.0, "share_of_its_oxygens_on_Hf": 0.88}}, "Si_O_Si_bridges": 42, "oxygens_on_one_Si": 11, "O_O_bonds": 0}, "structure_from_the_learned_potentials": {"cell_angstrom": [10.5, 10.5, 28.0], "elements": "Si Si O O Si O Si O O O O O Si O O O Si O O O O Si O O Si O O O O O Si O O O O O O Si O O Si O O O Si O O O O O O Si O Si O O O Si O Si Si O Si Si Si Si Si O Si O Si O O O O Hf O Hf O O Hf O O Hf Hf Hf O Hf Hf O Hf O O O O O O O O Hf Hf O O O Hf Hf O Hf O O O O O Hf O O Hf Hf O O O Hf O O O O O Hf O O O Hf Hf O O O O Hf Hf Hf O O O O P Be O Be O O O O P O O", "tags": "11101100101010010100111100111001100011101110011100100000011110100000011022212222111112112111122221212221221222112112221111211121112221221121212111111111111", "positions_angstrom": [[9.244, 6.819, 11.628], [1.212, 5.097, 11.171], [9.407, 7.567, 10.164], [8.092, 8.083, 7.858], [0.216, 2.849, 9.183], [8.7, 7.8, 12.731], [3.524, 4.917, 7.883], [3.116, 3.634, 6.939], [2.056, 8.641, 10.086], [4.098, 6.416, 5.392], [4.42, 3.196, 11.593], [0.769, 2.7, 5.962], [2.833, 7.572, 11.043], [2.774, 8.664, 6.362], [2.64, 6.227, 7.524], [7.488, 1.497, 9.925], [5.498, 5.743, 6.024], [0.523, 4.256, 9.951], [1.29, 6.825, 5.436], [4.812, 10.078, 5.956], [4.323, 8.421, 10.543], [4.817, 3.501, 10.078], [2.382, 6.121, 10.614], [3.199, 0.287, 11.1], [6.309, 0.128, 6.15], [5.06, 5.32, 7.53], [6.05, 7.822, 12.629], [2.986, 7.726, 12.618], [3.61, 4.333, 9.383], [6.863, 2.955, 7.593], [2.055, 2.389, 6.919], [5.115, 2.137, 9.244], [2.042, 6.971, 14.951], [10.346, 6.828, 7.777], [1.585, 2.335, 8.477], [8.13, 5.674, 8.871], [0.515, 10.083, 11.795], [7.185, 0.644, 11.285], [6.072, 1.285, 12.261], [6.619, 6.899, 5.968], [10.15, 0.943, 11.617], [10.211, 1.689, 10.178], [6.361, 7.058, 10.112], [3.594, 10.123, 8.391], [2.75, 7.057, 6.131], [8.116, 5.609, 11.453], [6.172, 4.38, 10.122], [6.633, 9.69, 10.791], [6.418, 1.572, 5.391], [9.166, 7.465, 5.536], [8.616, 0.667, 12.037], [3.431, 10.082, 6.784], [10.021, 4.987, 6.025], [7.791, 7.989, 6.25], [2.642, 0.963, 6.42], [6.151, 4.342, 5.416], [6.517, 0.387, 7.735], [3.141, 7.888, 14.258], [0.156, 6.081, 11.906], [3.27, 9.727, 9.915], [4.978, 2.33, 12.841], [9.66, 3.036, 7.946], [7.149, 5.632, 10.157], [9.029, 7.041, 8.697], [10.364, 6.546, 6.166], [6.956, 3.012, 5.96], [6.589, 1.735, 8.62], [8.534, 3.008, 5.564], [9.867, 3.431, 6.371], [1.647, 1.307, 14.799], [5.964, 8.254, 11.122], [7.341, 9.453, 5.697], [5.893, 7.453, 22.603], [8.286, 9.202, 20.596], [3.086, 0.452, 22.551], [3.004, 2.341, 18.465], [5.564, 2.203, 20.792], [9.703, 0.449, 21.081], [5.893, 0.453, 22.604], [3.036, 9.204, 20.594], [5.059, 7.625, 16.923], [9.435, 0.302, 19.004], [0.588, 1.86, 12.624], [4.822, 3.979, 15.683], [1.652, 3.162, 13.961], [7.037, 9.202, 22.181], [9.611, 7.516, 18.963], [8.573, 2.037, 18.294], [4.451, 7.453, 21.077], [9.736, 8.35, 16.789], [2.934, 9.515, 18.541], [9.552, 2.574, 16.656], [4.172, 5.715, 16.905], [5.564, 5.702, 20.791], [3.035, 2.204, 20.594], [0.644, 0.449, 22.607], [3.035, 5.706, 20.594], [4.565, 7.654, 14.985], [8.334, 3.954, 22.555], [2.935, 5.555, 18.47], [1.789, 5.7, 22.182], [5.893, 3.954, 22.605], [0.314, 9.201, 20.794], [3.588, 1.674, 13.466], [7.038, 5.702, 22.182], [1.789, 2.2, 22.181], [3.911, 9.373, 16.836], [7.038, 2.202, 22.182], [0.643, 3.951, 22.609], [3.084, 3.952, 22.55], [1.766, 3.886, 17.975], [4.334, 0.579, 18.943], [8.285, 2.204, 20.597], [8.34, 9.204, 18.258], [3.138, 4.444, 14.709], [3.085, 7.453, 22.553], [9.701, 7.45, 21.082], [4.452, 3.954, 21.077], [2.193, 0.685, 17.552], [9.55, 3.795, 18.915], [4.121, 4.007, 18.979], [10.327, 4.266, 17.091], [0.313, 5.7, 20.795], [3.956, 2.434, 16.666], [1.262, 8.567, 18.214], [3.889, 7.508, 18.746], [0.313, 2.201, 20.797], [2.052, 0.288, 12.815], [0.756, 4.465, 15.171], [6.296, 9.081, 18.054], [0.645, 7.45, 22.606], [1.79, 9.199, 22.181], [9.701, 3.95, 21.082], [7.923, 0.237, 17.067], [8.334, 7.453, 22.556], [8.335, 0.451, 22.554], [5.286, 0.601, 15.51], [5.948, 0.52, 17.335], [4.453, 0.454, 21.079], [3.306, 0.558, 15.681], [5.564, 9.203, 20.791], [6.631, 2.223, 18.04], [8.285, 5.705, 20.597], [7.41, 6.359, 14.507], [0.132, 7.634, 17.79], [1.966, 5.492, 15.024], [5.564, 3.25, 14.018], [7.36, 7.381, 13.34], [6.642, 4.666, 16.167], [6.996, 7.02, 16.864], [0.865, 6.279, 17.592], [2.758, 9.52, 14.306], [7.536, 5.894, 15.931], [1.83, 4.152, 12.279], [8.942, 5.568, 16.4]]}, "structure_after_r2SCAN": {"cell_angstrom": [10.5, 10.5, 28.0], "elements": "Si Si O O Si O Si O O O O O Si O O O Si O O O O Si O O Si O O O O O Si O O O O O O Si O O Si O O O Si O O O O O O Si O Si O O O Si O Si Si O Si Si Si Si Si O Si O Si O O O O Hf O Hf O O Hf O O Hf Hf Hf O Hf Hf O Hf O O O O O O O O Hf Hf O O O Hf Hf O Hf O O O O O Hf O O Hf Hf O O O Hf O O O O O Hf O O O Hf Hf O O O O Hf Hf Hf O O O O P Be O Be O O O O P O O", "tags": "11101100101010010100111100111001100011101110011100100000011110100000011022212222111112112111122221212221221222112112221111211121112221221121212111111111111", "positions_angstrom": [[9.219, 6.838, 11.633], [1.177, 5.104, 11.16], [9.388, 7.573, 10.165], [8.092, 8.083, 7.858], [0.208, 2.839, 9.179], [8.688, 7.817, 12.741], [3.524, 4.917, 7.883], [3.116, 3.634, 6.939], [2.018, 8.658, 10.075], [4.098, 6.416, 5.392], [4.417, 3.231, 11.589], [0.769, 2.7, 5.962], [2.787, 7.575, 11.018], [2.774, 8.664, 6.362], [2.64, 6.227, 7.524], [7.444, 1.52, 9.953], [5.498, 5.743, 6.024], [0.49, 4.246, 9.952], [1.29, 6.825, 5.436], [4.812, 10.078, 5.956], [4.28, 8.431, 10.538], [4.811, 3.508, 10.069], [2.334, 6.128, 10.581], [3.144, 0.304, 11.084], [6.309, 0.128, 6.15], [5.06, 5.32, 7.53], [6.02, 7.857, 12.613], [2.931, 7.707, 12.594], [3.603, 4.343, 9.382], [6.863, 2.955, 7.593], [2.055, 2.389, 6.919], [5.104, 2.144, 9.23], [1.912, 6.997, 14.915], [10.346, 6.828, 7.777], [1.585, 2.335, 8.477], [8.13, 5.674, 8.871], [0.427, 10.107, 11.781], [7.111, 0.668, 11.31], [5.981, 1.276, 12.291], [6.619, 6.899, 5.968], [10.071, 0.971, 11.598], [10.166, 1.668, 10.138], [6.327, 7.074, 10.098], [3.594, 10.123, 8.391], [2.75, 7.057, 6.131], [8.082, 5.64, 11.451], [6.165, 4.389, 10.109], [6.578, 9.718, 10.783], [6.418, 1.572, 5.391], [9.166, 7.465, 5.536], [8.544, 0.717, 12.054], [3.431, 10.082, 6.784], [10.021, 4.987, 6.025], [7.791, 7.989, 6.25], [2.642, 0.963, 6.42], [6.151, 4.342, 5.416], [6.517, 0.387, 7.735], [3.032, 7.9, 14.232], [0.126, 6.087, 11.899], [3.238, 9.739, 9.91], [4.891, 2.347, 12.857], [9.66, 3.036, 7.946], [7.129, 5.65, 10.146], [9.029, 7.041, 8.697], [10.364, 6.546, 6.166], [6.956, 3.012, 5.96], [6.589, 1.735, 8.62], [8.534, 3.008, 5.564], [9.867, 3.431, 6.371], [1.512, 1.311, 14.743], [5.924, 8.272, 11.104], [7.341, 9.453, 5.697], [5.655, 7.528, 22.608], [8.047, 9.277, 20.601], [2.847, 0.527, 22.556], [2.8, 2.399, 18.462], [5.326, 2.278, 20.797], [9.464, 0.524, 21.086], [5.654, 0.528, 22.609], [2.798, 9.279, 20.599], [4.883, 7.66, 16.932], [9.211, 0.391, 19.007], [0.507, 1.904, 12.576], [4.689, 4.006, 15.707], [1.567, 3.181, 13.943], [6.799, 9.277, 22.186], [9.4, 7.58, 18.961], [8.352, 2.129, 18.281], [4.213, 7.528, 21.082], [9.551, 8.424, 16.791], [2.735, 9.56, 18.546], [9.321, 2.657, 16.632], [3.986, 5.761, 16.918], [5.326, 5.777, 20.796], [2.797, 2.279, 20.599], [0.405, 0.524, 22.612], [2.797, 5.781, 20.6], [4.448, 7.677, 14.98], [8.095, 4.028, 22.56], [2.738, 5.616, 18.48], [1.551, 5.775, 22.187], [5.654, 4.029, 22.61], [0.076, 9.276, 20.799], [3.459, 1.729, 13.423], [6.8, 5.777, 22.187], [1.55, 2.275, 22.186], [3.684, 9.366, 16.831], [6.8, 2.276, 22.187], [0.405, 4.026, 22.614], [2.846, 4.027, 22.555], [1.564, 3.944, 17.985], [4.127, 0.638, 18.945], [8.047, 2.279, 20.602], [8.141, 9.283, 18.262], [3.044, 4.488, 14.709], [2.847, 7.528, 22.558], [9.463, 7.525, 21.087], [4.214, 4.028, 21.082], [1.997, 0.73, 17.558], [9.35, 3.873, 18.9], [3.907, 4.063, 18.982], [10.155, 4.313, 17.073], [0.075, 5.775, 20.8], [3.754, 2.471, 16.658], [1.044, 8.638, 18.255], [3.702, 7.563, 18.764], [0.074, 2.276, 20.802], [1.966, 0.308, 12.783], [0.663, 4.476, 15.175], [6.101, 9.148, 18.061], [0.407, 7.525, 22.611], [1.552, 9.274, 22.186], [9.463, 4.025, 21.088], [7.716, 0.318, 17.075], [8.096, 7.528, 22.561], [8.096, 0.526, 22.559], [5.089, 0.611, 15.522], [5.753, 0.592, 17.344], [4.214, 0.529, 21.084], [3.115, 0.561, 15.696], [5.325, 9.278, 20.796], [6.41, 2.328, 17.999], [8.047, 5.78, 20.602], [7.307, 6.433, 14.498], [-0.07, 7.702, 17.801], [1.864, 5.508, 15.012], [5.45, 3.232, 14.072], [7.325, 7.433, 13.328], [6.498, 4.748, 16.146], [6.834, 7.093, 16.85], [0.675, 6.357, 17.602], [2.665, 9.532, 14.263], [7.392, 5.974, 15.921], [1.806, 4.169, 12.268], [8.794, 5.644, 16.398]]}, "run_times": ["melt and quench of 2 cells with the learned potential PET-MAD, 64 runs (155 atoms): 3,953 to 5,178 s each on 4 vCPUs (AMD EPYC).", "r²SCAN relaxation, 128 runs (155 atoms): 99 to 904 s each on 16 vCPUs (AMD EPYC, Intel Xeon).", "HSE06 single point, 3 runs (155 atoms): 358 to 512 s each on 16 vCPUs (AMD EPYC)."]}